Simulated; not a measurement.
{"formula": "Ba2AuIn4Ga3", "space_group": "P-4m2", "property": "Bader charges", "method": {"name": "r²SCAN, with Bader's analysis of the density", "program": "our DFT code", "known_error": "In our tests on over 100 crystals, our DFT code's and VASP's mean charges of an element differed by 0.01 e in the median, and by about 0.3 e at most, in perchlorates, where our DFT code's match a calculation with all the electrons."}, "notes": ["Sites are numbered by element in the order of the structure's list, and are given only where an element's atoms differ by 0.05 e or more.", "A Bader charge is not an oxidation state: in a salt it's usually smaller, and in an alloy it also counts how the atoms share the space.", "Our own script averages the atoms' charges, and gives any maximum of the density on a bond between two like atoms of a non-metal or metalloid to those atoms.", "Electrons between the atoms, as in an electride, count as an atom's unless the density has a maximum there.", "The values leave out spin–orbit coupling."], "values": {"mean_charges_e": {"Ba": 1.26, "Au": -1.0, "In": -0.06, "Ga": -0.43}, "charges_of_unlike_sites_e": {"In1": -0.13, "In2": -0.12, "In3": 0.01, "Ga1": -0.25, "Ga2": -0.52}, "mean_basin_volumes_Å3": {"Ba": 28.1, "Au": 28.7, "In": 26.2, "Ga": 24.4}}, "structure": {"cell": {"a": 4.784, "c": 11.483}, "sites": [["Ba", "2g", 0, 0.5, 0.2438], ["Au", "1a", 0, 0, 0], ["In", "1c", 0.5, 0.5, 0.5], ["In", "1d", 0, 0, 0.5], ["In", "2g", 0, 0.5, 0.8754], ["Ga", "1b", 0.5, 0.5, 0], ["Ga", "2g", 0, 0.5, 0.6369]], "relaxed_in": "r²SCAN", "starting_structure": "a calculated one from the Alexandria database"}, "ground_state": {"method": "r²SCAN", "program": "our DFT code", "energy_above_hull_meV_per_atom": 45, "magnetic_order": "none"}, "run_times": {"this_property": ["Our DFT code, r²SCAN single point with Bader charges (10 atoms, 384 k-points): 53 s on 4 vCPUs (AMD EPYC)."]}}